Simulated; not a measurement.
{"title": "Electromigration barriers: the Si adatom on Ni2Si(101)", "crystal": {"formula": "Ni2Si", "structure": "δ phase", "space group": "Pnma (62)", "r²SCAN conventional cell's edges in Å, and its angles": [4.932, 3.698, 7.009, 90.0, 90.0, 90.0]}, "face": "An ideal cut, bare and relaxed, with no search for a reconstruction or segregation. It has Ni and Si outermost. Of this plane's 10 ideal cuts it's the lowest in r²SCAN, at the exact composition. Those cuts are all between whole layers. A face with only part of its top layer wasn't among them, and can be lower.", "method": "Plane-wave PAW DFT, in a periodic slab of 112 atoms, 8.6 Å thick, with its lowest layers held, about 15 Å of vacuum and a dipole correction, at the perfect crystal's lattice at 0 K, with no spin–orbit coupling or zero-point energy. The learned potential PET-MAD proposed the starting structures, and gives none of the values. Structures and vibrations are r²SCAN's, without spin, with 0.25 eV of Gaussian smearing and k-points about 0.21 Å⁻¹ apart. Energies are single points on an interpolated mesh that is twice as fine, extrapolated from 0.15 eV of smearing to none, each with a search for lower electronic and magnetic states at 0.28 Å⁻¹. PBEsol and RPBE take those structures, scaled to their own volumes of the crystal. The smooth cutoff's middle is 480 eV in r²SCAN and 360 eV in the others. The vibrations of form 2 and the saddle of hop 5 were run separately, in 31 minutes on an H100, and aren't among its listed runs.", "lab_check": "This method missed its lab check. The main method differed from 11 measured barriers of a metal's own adatom, on faces of Al, Cu, Ir, Rh and W, by 22% on average (9 too high), and gave no value for 1 more. Our limit for passing is 20%. Vacancies, formation energies and compounds' faces are unchecked.", "our_tests": "In r²SCAN, on pure metals, larger slabs moved 47 defects' easiest barriers on average by 5% of their mean size (0.29 eV at most, and 8 by over 10%), their formation energies by 10% (0.22 eV, and 22), and 39 activation energies by 4% (0.28 eV, and 7). Denser k-points moved barriers and activation energies by under 1% on average, and δD's prefactor by up to twofold. Compounds' faces weren't tested so. A search can miss a lower form or route. ", "about": "As this defect travels it carries 1 Si atom with it. A migration barrier is the highest saddle of the lowest route found on which the defect advances without end, over the lowest form that has the same atoms, which needn't lie on that route. How much it carries depends on its number too, so the activation energy adds its formation energy, with atoms taken from or given to the bulk. That is an effective energy at 300 °C, with the chemical potentials that the bulk's single defects set at the exact composition. δD is its number per area in equilibrium, with its vibrations' entropy, times its diffusion coefficient and an atom's volume, on a terrace with no steps or thermal expansion. Neither δD nor the activation energy is given where it forms for under 0.15 eV in this slab, since a face with so cheap a defect wouldn't stay as it was cut. Rates are from classical harmonic transition-state theory, with the forms in equilibrium with each other, and are poor for barriers under about 0.15 eV. All methods use r²SCAN's vibrations of all the free atoms, in which any mode under 0.7 THz counts as that, but for a saddle's unstable one. Diffusion is that of a walk on the listed hops. A hop with no prefactor of its own takes that of r²SCAN's limiting one, and a form with no vibrations of its own takes the entropy of r²SCAN's lowest. The walk's count of parallel paths can be threefold off. The temperatures stand for a working chip, an accelerated test and the hottest step in making its wiring, at zero pressure. The current's force isn't calculated here. Lengths are in Å, volumes in Å³, charges in e and moments in μB. Bader charges are rough, and are left out where the program found their basins unstable.", "search": {"about": "The potential tried the extra atom's hops, alone and in exchange with a neighbour. The defect could have at most two further misplaced atoms or empty sites, within about 5 Å, and no deeper than 1.6 Å. That width left out its displaced neighbours. A second search, from another seed, went on from the first. It sought no saddle over 7 eV. r²SCAN screened the likely hops by single points, and refined the lowest routes by climbing-image elastic bands.", "on the potential": {"forms": 25, "elastic bands": 409}, "in r²SCAN": {"single points": 38, "relaxations": 5, "elastic bands": 6}}, "supercell": [[7.3951, -8.5699, 0.0], [7.3951, 8.5699, 0.0], [0.0, 0.0, 24.0]], "top layers of the clean face, in r²SCAN": {"Si": {"mean Bader charge": 0.42}, "Ni": {"mean Bader charge": -0.27}}, "forms, with energies over each method's lowest": [{"form": 1, "energy, eV": {"r²SCAN": 0.0, "PBEsol": 0.0, "RPBE": 0.0}, "in r²SCAN": {"parts": [{"part": "Si adatom", "height over the top": 0.62, "straight beneath": "Si, 2.7 down", "neighbours": {"Ni": "2 at 2.19, 1 at 2.24, 1 at 2.52", "Si": "1 at 2.70"}, "Bader charge": 0.52}], "structure": {"elements, in order": "Si16Ni32Si21Ni44", "positions": [[8.3195, -1.643, 7.2012], [10.1683, -4.1451, 7.9713], [2.7732, 1.4509, 8.8938], [8.3195, -1.5071, 10.3119], [12.0171, -1.643, 7.2012], [6.4708, 4.4248, 7.9713], [6.4708, 1.4509, 8.8938], [12.0171, -1.5071, 10.3119], [8.3195, 6.9269, 7.2012], [10.1683, 4.4248, 7.9713], [10.1683, 1.4509, 8.8938], [8.3195, 7.0628, 10.3119], [4.622, -1.643, 7.2012], [6.4708, -4.1451, 7.9713], [6.4708, -7.119, 8.8938], [4.622, -1.5071, 10.3119], [2.7732, 2.6689, 6.5], [8.3195, -3.9543, 6.5844], [2.7732, 0.0898, 6.9267], [8.3195, -5.8779, 8.2459], [10.1683, -1.8338, 8.5882], [0.9244, 0.1129, 8.6726], [8.3195, -3.4849, 9.156], [10.1683, -5.1411, 10.0498], [6.4708, 2.6689, 6.5], [4.622, 4.6156, 6.5844], [6.4708, 0.0898, 6.9267], [4.622, 2.692, 8.2459], [6.4708, 6.7361, 8.5882], [4.622, 0.1129, 8.6726], [4.622, 5.085, 9.156], [6.4708, 3.4288, 10.0498], [10.1683, 2.6689, 6.5], [8.3195, 4.6156, 6.5844], [10.1683, 0.0898, 6.9267], [8.3195, 2.692, 8.2459], [2.7732, -1.8338, 8.5882], [8.3195, 0.1129, 8.6726], [8.3195, 5.085, 9.156], [10.1683, 3.4288, 10.0498], [6.4708, -5.901, 6.5], [4.622, -3.9543, 6.5844], [13.8659, 0.0898, 6.9267], [12.0171, 2.692, 8.2459], [6.4708, -1.8338, 8.5882], [12.0171, 0.1129, 8.6726], [4.622, -3.4849, 9.156], [6.4708, -5.1411, 10.0498], [8.3199, -4.4544, 11.2483], [2.7733, 1.5758, 11.9641], [10.1684, -1.5006, 13.0773], [8.3161, -4.4449, 14.6086], [8.3179, -7.3773, 15.1418], [4.6216, 4.1156, 11.2483], [6.464, 1.5862, 11.9692], [6.5011, 7.0635, 13.1626], [4.6256, 4.1249, 14.6091], [4.6238, 1.1928, 15.1417], [8.3184, 4.1084, 11.2428], [10.1684, 1.6284, 11.9391], [2.7732, -1.5095, 13.1915], [8.317, 4.1359, 14.6542], [8.325, 1.238, 15.1603], [4.6232, -4.4614, 11.2427], [6.4775, -6.984, 11.9694], [6.4406, -1.5063, 13.1625], [4.6247, -4.4341, 14.6538], [12.0117, 1.2377, 15.1602], [2.773, 7.4005, 15.7565], [10.1684, -0.1541, 10.534], [8.3206, -6.7907, 10.5815], [10.1683, -2.7127, 11.0572], [8.2966, -0.2167, 12.2699], [10.1684, -4.6911, 12.6321], [8.3164, -2.8498, 12.8728], [8.3241, -6.3007, 13.1157], [2.7732, 0.5854, 13.9951], [10.1685, -3.1355, 14.6817], [8.2759, -1.0294, 14.6681], [2.7731, 2.818, 14.9092], [13.8673, -0.1502, 10.5106], [4.6209, 1.7793, 10.5815], [6.4747, 5.8796, 11.0791], [12.0402, -0.2166, 12.2699], [6.4618, 3.8862, 12.6354], [12.0203, -2.8499, 12.8728], [4.6176, 2.2693, 13.1159], [6.4706, 0.5868, 13.9916], [6.472, 5.402, 14.665], [12.0605, -1.0297, 14.668], [6.469, 2.8059, 14.916], [2.7732, -0.1506, 10.4982], [8.3118, 1.7668, 10.5863], [2.7732, -2.6898, 11.0818], [0.938, -0.2028, 12.235], [10.1685, 3.8882, 12.6387], [8.3284, 5.6858, 12.8777], [8.3162, 2.2841, 13.1112], [10.1682, 0.5799, 13.939], [2.7733, -3.1806, 14.6726], [8.3211, 7.5105, 14.5926], [10.1682, 2.7904, 14.9087], [6.4693, -0.1501, 10.5107], [12.025, 1.7669, 10.5864], [6.4669, -2.6902, 11.0791], [4.6085, -0.2027, 12.2349], [6.4797, -4.6838, 12.6352], [4.6132, -2.8839, 12.8776], [12.0205, 2.284, 13.1118], [13.8662, 0.5865, 13.9918], [6.4697, -3.1679, 14.6649], [4.6207, -1.0594, 14.5923], [6.4731, -5.7637, 14.9161]]}}}, {"form": 2, "energy, eV": {"r²SCAN": 0.11, "PBEsol": 0.2, "RPBE": 0.08}, "in r²SCAN": {"parts": [{"part": "Si adatom", "height over the top": 0.97, "straight beneath": "Ni, 3.3 down", "neighbours": {"Ni": "1 at 2.22, 2 at 2.28", "Si": "1 at 2.47"}}], "its vibrations' entropy over form 1's, in k": 0.0, "its share of these defects at 300 °C": 0.1}}, {"form": 3, "energy, eV": {"r²SCAN": 0.96, "PBEsol": 1.04, "RPBE": 0.74}, "in r²SCAN": {"parts": [{"part": "Si adatom", "height over the top": 1.35, "straight beneath": "Ni, 8.2 down", "neighbours": {"Ni": "2 at 2.36", "Si": "1 at 2.36, 1 at 2.43"}}]}}, {"form": 4, "energy, eV": {"r²SCAN": 1.34, "PBEsol": 1.35, "RPBE": 1.16}, "in r²SCAN": {"parts": [{"part": "Si adatom", "height over the top": 1.07, "straight beneath": "Ni, 3.9 down", "neighbours": {"Ni": "1 at 2.11, 2 at 2.42", "Si": "1 at 2.29"}}], "other atoms far off any site, with that distance": [["Si", 0.96]]}}], "hops, with energies likewise": [{"hop": 1, "from form": 2, "to form": 1, "moves": ["Si goes 2.45 Å"], "saddle, eV": {"r²SCAN": 0.78, "PBEsol": 0.84, "RPBE": 0.7}, "r²SCAN Vineyard prefactor from form 1, THz": 7.2}, {"hop": 2, "from form": 3, "to form": 2, "moves": ["Si goes 2.9 Å"], "saddle, eV": {"r²SCAN": 1.17, "PBEsol": 1.27, "RPBE": 0.96}}, {"hop": 3, "from form": 1, "to form": 4, "moves": ["Si goes 2.13 Å"], "saddle, eV": {"r²SCAN": 1.42, "PBEsol": 1.43, "RPBE": 1.22}, "r²SCAN Vineyard prefactor from form 1, THz": 33.0}, {"hop": 4, "from form": 4, "to form": 3, "moves": ["Si goes 1.52 Å, from off the sites to Si's site", "Si goes 1.3 Å"], "saddle, eV": {"r²SCAN": 1.41, "PBEsol": 1.42, "RPBE": 1.19}, "r²SCAN Vineyard prefactor from form 1, THz": 51.0}, {"hop": 5, "from form": 3, "to form": 1, "moves": ["Si goes 4.58 Å"], "saddle, eV": {"r²SCAN": 1.52, "PBEsol": 1.58, "RPBE": 1.24}, "r²SCAN Vineyard prefactor from form 1, THz": 15.0}], "directions": {"along [010]": {"the hops in one period of r²SCAN's route, each in some orientation and sense": [1, 1], "limiting hop": {"r²SCAN": 1, "PBEsol": 1, "RPBE": 1}, "migration barrier, eV": {"r²SCAN": 0.78, "PBEsol": 0.84, "RPBE": 0.7, "spread": "0.14 eV, or 18% of their mean size"}, "activation energy, with its formation, eV": {"r²SCAN": 1.04, "PBEsol": 1.03, "RPBE": 1.01, "spread": "0.03 eV, or 3% of their mean size"}, "rates": {"r²SCAN unstable mode, i THz": 3.3, "r²SCAN Vineyard prefactor from form 1, in the fixed cell, THz": 7.2, "log10 of the passages over one such saddle each way, per second, over the number of defects in the lowest form": {"100 °C": {"r²SCAN": 2.3, "PBEsol": 1.5, "RPBE": 3.4, "spread": 1.9}, "300 °C": {"r²SCAN": 6.0, "PBEsol": 5.5, "RPBE": 6.7, "spread": 1.2}, "400 °C": {"r²SCAN": 7.0, "PBEsol": 6.6, "RPBE": 7.6, "spread": 1.0}}}, "log10 of the defect's own diffusion coefficient at 300 °C, in cm²/s": {"r²SCAN": -9.2, "PBEsol": -9.7, "RPBE": -8.6}, "log10 of δD, in cm³/s": {"100 °C": {"r²SCAN": -24.9, "PBEsol": -24.8, "RPBE": -24.5, "spread": 0.4}, "300 °C": {"r²SCAN": -20.0, "PBEsol": -19.9, "RPBE": -19.7, "spread": 0.3}, "400 °C": {"r²SCAN": -18.7, "PBEsol": -18.6, "RPBE": -18.4, "spread": 0.3}}, "limiting saddle, in r²SCAN": {"moving atoms": [{"element": "Si", "off the straight line": 0.39, "neighbours": {"Ni": "2 at 2.17"}, "Bader charge": 0.61}], "structure": {"elements, in order": "Si16Ni32Si21Ni44", "positions": [[8.3195, -1.643, 7.2012], [10.1683, -4.1451, 7.9713], [2.7732, 1.4509, 8.8938], [8.3195, -1.5071, 10.3119], [12.0171, -1.643, 7.2012], [6.4708, 4.4248, 7.9713], [6.4708, 1.4509, 8.8938], [12.0171, -1.5071, 10.3119], [8.3195, 6.9269, 7.2012], [10.1683, 4.4248, 7.9713], [10.1683, 1.4509, 8.8938], [8.3195, 7.0628, 10.3119], [4.622, -1.643, 7.2012], [6.4708, -4.1451, 7.9713], [6.4708, -7.119, 8.8938], [4.622, -1.5071, 10.3119], [2.7732, 2.6689, 6.5], [8.3195, -3.9543, 6.5844], [2.7732, 0.0898, 6.9267], [8.3195, -5.8779, 8.2459], [10.1683, -1.8338, 8.5882], [0.9244, 0.1129, 8.6726], [8.3195, -3.4849, 9.156], [10.1683, -5.1411, 10.0498], [6.4708, 2.6689, 6.5], [4.622, 4.6156, 6.5844], [6.4708, 0.0898, 6.9267], [4.622, 2.692, 8.2459], [6.4708, 6.7361, 8.5882], [4.622, 0.1129, 8.6726], [4.622, 5.085, 9.156], [6.4708, 3.4288, 10.0498], [10.1683, 2.6689, 6.5], [8.3195, 4.6156, 6.5844], [10.1683, 0.0898, 6.9267], [8.3195, 2.692, 8.2459], [2.7732, -1.8338, 8.5882], [8.3195, 0.1129, 8.6726], [8.3195, 5.085, 9.156], [10.1683, 3.4288, 10.0498], [6.4708, -5.901, 6.5], [4.622, -3.9543, 6.5844], [13.8659, 0.0898, 6.9267], [12.0171, 2.692, 8.2459], [6.4708, -1.8338, 8.5882], [12.0171, 0.1129, 8.6726], [4.622, -3.4849, 9.156], [6.4708, -5.1411, 10.0498], [8.318, -4.4603, 11.2442], [2.7727, 1.5551, 11.9801], [10.1791, -1.5004, 13.0949], [8.3091, -4.4697, 14.6059], [8.3111, -7.3968, 15.1512], [4.6227, 4.1065, 11.2393], [6.4675, 1.5741, 11.9782], [6.4624, 7.0468, 13.2115], [4.6303, 4.1169, 14.6219], [4.6334, 1.1759, 15.1495], [8.3198, 4.1121, 11.245], [10.1718, 1.6155, 11.9475], [2.7699, -1.5217, 13.1983], [8.3247, 4.1205, 14.6724], [8.3333, 1.2179, 15.1536], [4.6233, -4.4606, 11.2457], [6.4699, -7.0041, 11.9892], [6.4609, -1.5179, 13.1736], [4.6401, -4.4271, 14.6677], [11.9891, 1.1753, 15.1487], [1.9454, 6.5526, 16.3087], [10.1693, -0.1521, 10.5246], [8.3188, -6.7937, 10.5921], [10.1687, -2.7082, 11.0606], [8.2981, -0.2057, 12.2449], [10.1676, -4.712, 12.6168], [8.3223, -2.8661, 12.8675], [8.3208, -6.3205, 13.1268], [2.7733, 0.5691, 14.0115], [10.1596, -3.1678, 14.6665], [8.3669, -1.0502, 14.6296], [2.7765, 2.8026, 14.9124], [13.8693, -0.1463, 10.5021], [4.6191, 1.7755, 10.5895], [6.4749, 5.8852, 11.0902], [12.0476, -0.2093, 12.2463], [6.464, 3.8721, 12.63], [12.0173, -2.8862, 12.8748], [4.6195, 2.259, 13.1285], [6.4867, 0.5636, 13.9962], [6.4733, 5.3702, 14.6729], [11.9432, -1.0807, 14.6181], [6.4752, 2.7839, 14.9197], [2.7707, -0.1517, 10.5012], [8.3123, 1.7724, 10.5836], [2.7735, -2.6844, 11.0929], [0.9203, -0.2227, 12.2472], [10.1695, 3.8855, 12.6396], [8.3179, 5.6757, 12.8935], [8.3201, 2.2824, 13.1178], [10.1549, 0.585, 13.9412], [2.7778, -3.1885, 14.6803], [8.3168, 7.4945, 14.6044], [10.1822, 2.7934, 14.92], [6.4663, -0.1488, 10.5053], [12.0259, 1.7754, 10.5875], [6.4677, -2.6924, 11.0832], [4.6119, -0.2149, 12.2439], [6.4784, -4.6957, 12.6383], [4.6264, -2.8934, 12.8925], [12.0175, 2.2802, 13.1323], [13.844, 0.5598, 14.0202], [6.4972, -3.1586, 14.6919], [4.6211, -1.073, 14.5968], [6.4674, -5.777, 14.9234]]}}}, "across [010]": {"the hops in one period of r²SCAN's route, each in some orientation and sense": [3, 4, 2, 1], "limiting hop": {"r²SCAN": 3, "PBEsol": 3, "RPBE": 3}, "migration barrier, eV": {"r²SCAN": 1.42, "PBEsol": 1.43, "RPBE": 1.22, "spread": "0.21 eV, or 15% of their mean size"}, "activation energy, with its formation, eV": {"r²SCAN": 1.68, "PBEsol": 1.62, "RPBE": 1.53, "spread": "0.16 eV, or 10% of their mean size"}, "rates": {"r²SCAN unstable mode, i THz": 1.9, "r²SCAN Vineyard prefactor from form 1, in the fixed cell, THz": 33.0, "log10 of the passages over one such saddle each way, per second, over the number of defects in the lowest form": {"100 °C": {"r²SCAN": -5.7, "PBEsol": -5.8, "RPBE": -3.0, "spread": 2.8}, "300 °C": {"r²SCAN": 1.0, "PBEsol": 1.0, "RPBE": 2.8, "spread": 1.8}, "400 °C": {"r²SCAN": 2.9, "PBEsol": 2.8, "RPBE": 4.4, "spread": 1.6}}}, "log10 of the defect's own diffusion coefficient at 300 °C, in cm²/s": {"r²SCAN": -13.1, "PBEsol": -13.2, "RPBE": -11.2}, "log10 of δD, in cm³/s": {"100 °C": {"r²SCAN": -31.8, "PBEsol": -31.0, "RPBE": -29.5, "spread": 2.3}, "300 °C": {"r²SCAN": -23.9, "PBEsol": -23.4, "RPBE": -22.3, "spread": 1.6}, "400 °C": {"r²SCAN": -21.7, "PBEsol": -21.3, "RPBE": -20.3, "spread": 1.4}}, "limiting saddle, in r²SCAN": {"moving atoms": [{"element": "Si", "off the straight line": 0.29, "neighbours": {"Ni": "1 at 2.13, 1 at 2.40", "Si": "1 at 2.32"}, "Bader charge": 0.45}], "structure": {"elements, in order": "Si16Ni32Si21Ni44", "positions": [[8.3195, -1.643, 7.2012], [10.1683, -4.1451, 7.9713], [2.7732, 1.4509, 8.8938], [8.3195, -1.5071, 10.3119], [12.0171, -1.643, 7.2012], [6.4708, 4.4248, 7.9713], [6.4708, 1.4509, 8.8938], [12.0171, -1.5071, 10.3119], [8.3195, 6.9269, 7.2012], [10.1683, 4.4248, 7.9713], [10.1683, 1.4509, 8.8938], [8.3195, 7.0628, 10.3119], [4.622, -1.643, 7.2012], [6.4708, -4.1451, 7.9713], [6.4708, -7.119, 8.8938], [4.622, -1.5071, 10.3119], [2.7732, 2.6689, 6.5], [8.3195, -3.9543, 6.5844], [2.7732, 0.0898, 6.9267], [8.3195, -5.8779, 8.2459], [10.1683, -1.8338, 8.5882], [0.9244, 0.1129, 8.6726], [8.3195, -3.4849, 9.156], [10.1683, -5.1411, 10.0498], [6.4708, 2.6689, 6.5], [4.622, 4.6156, 6.5844], [6.4708, 0.0898, 6.9267], [4.622, 2.692, 8.2459], [6.4708, 6.7361, 8.5882], [4.622, 0.1129, 8.6726], [4.622, 5.085, 9.156], [6.4708, 3.4288, 10.0498], [10.1683, 2.6689, 6.5], [8.3195, 4.6156, 6.5844], [10.1683, 0.0898, 6.9267], [8.3195, 2.692, 8.2459], [2.7732, -1.8338, 8.5882], [8.3195, 0.1129, 8.6726], [8.3195, 5.085, 9.156], [10.1683, 3.4288, 10.0498], [6.4708, -5.901, 6.5], [4.622, -3.9543, 6.5844], [13.8659, 0.0898, 6.9267], [12.0171, 2.692, 8.2459], [6.4708, -1.8338, 8.5882], [12.0171, 0.1129, 8.6726], [4.622, -3.4849, 9.156], [6.4708, -5.1411, 10.0498], [8.3138, -4.4768, 11.2361], [2.7734, 1.5856, 11.964], [10.153, -1.4839, 13.0839], [8.3488, -4.3679, 14.6152], [8.21, -7.4457, 15.0469], [4.6225, 4.0421, 11.2021], [6.4684, 1.5842, 11.9674], [6.4753, 7.1101, 13.1036], [4.6153, 4.198, 14.5712], [4.6122, 1.1922, 15.129], [8.3251, 4.0942, 11.2321], [10.1723, 1.5363, 12.0643], [2.7702, -1.4829, 13.1538], [8.2803, 4.211, 14.6061], [8.3642, 1.1728, 15.0755], [4.6224, -4.4741, 11.2386], [6.4662, -7.0799, 12.1355], [6.4723, -1.4833, 13.1646], [4.6138, -4.4099, 14.6479], [12.0269, 1.8406, 15.5086], [3.9806, 8.3031, 16.2412], [10.1717, -0.1462, 10.5278], [8.2849, -6.7976, 10.6052], [10.1428, -2.7135, 11.0103], [8.3369, -0.1684, 12.2656], [10.1911, -4.6588, 12.6098], [8.3105, -2.8506, 12.8237], [8.3523, -6.2421, 13.1107], [2.7454, 0.5922, 14.0066], [10.168, -3.1299, 14.6132], [8.3694, -1.0746, 14.5866], [2.7949, 2.8339, 14.8819], [13.8603, -0.1445, 10.5386], [4.6216, 1.7547, 10.574], [6.4918, 5.8595, 11.0154], [11.9988, -0.2279, 12.2874], [6.4566, 3.9013, 12.607], [12.017, -2.868, 12.6947], [4.6208, 2.2828, 13.1103], [6.4795, 0.5891, 14.007], [6.4524, 5.4387, 14.5915], [12.0003, -1.4343, 14.5704], [6.448, 2.8329, 14.8849], [2.768, -0.1517, 10.5092], [8.3397, 1.7721, 10.5947], [2.781, -2.695, 11.0609], [0.9147, -0.1724, 12.2625], [10.1715, 3.8808, 12.6088], [8.3181, 5.7233, 12.8117], [8.3017, 2.3135, 13.1059], [10.3641, 0.5226, 14.2107], [2.7669, -3.1455, 14.6266], [8.2644, 7.4745, 14.5699], [10.0618, 2.8528, 14.8681], [6.4789, -0.1519, 10.5128], [12.0321, 1.7668, 10.6396], [6.4651, -2.6944, 11.0646], [4.6224, -0.1945, 12.2379], [6.4647, -4.7042, 12.6027], [4.6229, -2.8672, 12.8573], [12.0036, 2.2727, 13.1769], [13.5699, 0.5119, 14.2496], [6.4674, -3.1591, 14.6237], [4.6136, -1.0518, 14.5779], [6.5689, -5.728, 14.8687]]}}}}, "for reference, copper's adatom on (111), calculated alike": {"migration barrier, eV": {"r²SCAN": 0.05, "PBEsol": 0.05, "RPBE": 0.05}, "activation energy, with its formation, eV": {"r²SCAN": 0.94, "PBEsol": 0.99, "RPBE": 0.75}}, "run_times": ["r²SCAN relaxation of the crystal, and its stresses in each functional, in the DFT code (12 atoms): 153 s on 16 vCPUs (AMD EPYC).", "r²SCAN relaxation of the clean face in the DFT code (28 atoms): 26 s on 16 vCPUs (AMD EPYC).", "r²SCAN relaxation (112 atoms): 67 s on 16 vCPUs (Intel Xeon).", "r²SCAN single point, with a search for lower electronic states, in the DFT code, 10 runs (112 to 113 atoms): 1,093 to 4,226 s each on 16 vCPUs (AMD EPYC, Intel Xeon, Intel Xeon 6975P-C).", "PBEsol single point, with a search for lower electronic states, in the DFT code (112 atoms): 18 s on one H100.", "RPBE single point, with a search for lower electronic states, in the DFT code (112 atoms): 24 s on one H100.", "r²SCAN vibrations in the DFT code (112 atoms): 172 s on one H100.", "search for forms and paths on a learned potential (113 atoms): 4,351 s on 16 vCPUs (AMD EPYC).", "r²SCAN single points on proposed structures in the DFT code, 8 runs (113 atoms): 16 to 32 s each on one H100.", "r²SCAN relaxation, 5 runs (113 atoms): 11 to 16 s each on one H100.", "r²SCAN climbing-image elastic band in the DFT code, 6 runs (113 atoms): 37 to 72 s each on one H100.", "PBEsol single point, with a search for lower electronic states, in the DFT code, 9 runs (113 atoms): 249 to 907 s each on 16 vCPUs (AMD EPYC, Intel Xeon).", "RPBE single point, with a search for lower electronic states, in the DFT code, 9 runs (113 atoms): 275 to 676 s each on 16 vCPUs (AMD EPYC, Intel Xeon).", "r²SCAN vibrations, for some of the atoms, in the DFT code, 4 runs (113 atoms): 233 to 267 s each on one H100.", "r²SCAN vibrations, for some of the atoms, in the DFT code, 12 runs (113 atoms): 5,651 to 16,431 s each on 16 vCPUs (AMD EPYC, Intel Xeon).", "search for forms and paths on a learned potential (113 atoms): 3,787 s on 32 vCPUs (AMD EPYC)."]}